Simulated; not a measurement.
{"formula": "TiIr6Ga5", "space_group": "Immm", "property": "electric field gradients and quadrupole couplings", "method": {"name": "r²SCAN", "program": "dft", "known_error": "These runs use's own PAW data, which differ from the ground state's."}, "notes": ["The gradients are for atoms at rest. Vzz is the tensor's principal value of largest size. A coupling is the size of eQVzz/h, for the isotope's tabulated quadrupole moment Q (Stone, IAEA, INDC(NDS)-0833, 2021). A site's number counts its element's sites in the structure's order.", "Spin–orbit coupling is left out, which can move the gradients at and beside Ir. In our tests it moved some heavy elements' by next to nothing, and Bi's in Bi₂Se₃ by over half."], "caution": "Some of these results are doubtful; see the notes after them.", "structure": {"cell": {"a": 4.132, "b": 6.578, "c": 12.385}, "sites": [["Ti", "2a", 0, 0, 0], ["Ir", "4h", 0, 0.2428, 0.5], ["Ir", "8l", 0, 0.252, 0.1676], ["Ga", "2d", 0.5, 0, 0.5], ["Ga", "4i", 0, 0, 0.3316], ["Ga", "4j", 0.5, 0, 0.1616]], "relaxed_in": "r²SCAN", "starting_structure": "a calculated one from the Alexandria database"}, "values": {"sites": {"Ti": {"Vzz_1e21_V_per_m2": -1.0, "asymmetry": 0.62, "isotope": "49Ti", "quadrupole_coupling_size_MHz": 5.99, "highest_NQR_line_MHz": 1.23}, "Ir1": {"Vzz_1e21_V_per_m2": 12.9, "asymmetry": 0.25, "Vzz_axis": "along b", "isotope": "191Ir", "quadrupole_coupling_size_MHz": 254, "highest_NQR_line_MHz": 128}, "Ir2": {"Vzz_1e21_V_per_m2": 15.9, "asymmetry": 0.06, "Vzz_axis": "at 56° to its shortest bond (to Ga)", "isotope": "191Ir", "quadrupole_coupling_size_MHz": 313, "highest_NQR_line_MHz": 157}, "Ga1": {"Vzz_1e21_V_per_m2": -3.6, "asymmetry": 0.24, "isotope": "69Ga", "quadrupole_coupling_size_MHz": 14.9, "highest_NQR_line_MHz": 7.52}, "Ga2": {"Vzz_1e21_V_per_m2": -2.06, "asymmetry": 0.13, "isotope": "69Ga", "quadrupole_coupling_size_MHz": 8.53, "highest_NQR_line_MHz": 4.28}, "Ga3": {"Vzz_1e21_V_per_m2": 0.46, "asymmetry": 0.19, "isotope": "69Ga", "quadrupole_coupling_size_MHz": 1.89, "highest_NQR_line_MHz": 0.949}}}, "ground_state": {"method": "r²SCAN", "program": "dft", "energy_above_hull_meV_per_atom": 34, "magnetic_order": "none"}, "notes_on_the_results": {"notes": ["By Löwdin's projections in the DFT code, Ir1's d orbitals hold 8.11 electrons, and dxy + dx²−y² − (dxz + dyz)/2 − dz² is −0.07, with z along the axis of Vzz; Ir2's d orbitals hold 8.13 electrons, and dxy + dx²−y² − (dxz + dyz)/2 − dz² is −0.07, with z along the axis of Vzz. These counts move charge from anions to cations, so they compare only between sites with like neighbours, and to about 0.03 electron. A positive imbalance makes Vzz more positive, but uneven p orbitals, which aren't counted, often outweigh it.", "The gradient at Ir1 and Ir2 is less sure than the known error says.", "At Ti, Ga1, Ga2 and Ga3, a coarser mesh of k-points may change the gradient by up to a quarter, or by 0.04 × 10²¹ V/m² where it is small."]}, "run_times": {"this_property": ["r²SCAN single point with electric field gradients (12 atoms, 1,080 k-points): 1.9 min on 4 vCPUs (Intel Xeon).", "r²SCAN single point with electric field gradients on a coarser k-mesh as a check (12 atoms, 480 k-points): 29 s on 4 vCPUs (Intel Xeon).", "r²SCAN single point (12 atoms, 480 k-points): 73 s on 4 vCPUs (Intel Xeon).", "Together these used 15 vCPU-minutes."]}}